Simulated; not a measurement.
{"formula": "CdS", "space_group": "F-43m", "property": "sound speeds, the Debye temperature, and rough estimates of the thermal conductivity", "method": {"name": "Christoffel's equation for sound, starting from the crystal as relaxed in revPBE", "program": "dft", "run_in": "revPBE", "by_quantity": ["Debye temperature, longitudinal speed of sound, transverse speed of sound: revPBE, from the elastic constants"], "in_general": "The elastic constants, from strained cells in the ground state's own method, give the speeds and the Debye temperature. Cahill's model gives the conductivity of a glass, and Slack's formula a rough one for the crystal, with no scattering calculated and the anharmonicity guessed from Poisson's ratio. In our test on 51 measured crystals, with r²SCAN's elastic constants, Slack's was typically off by a factor of 2.6, either way. The ground state's own program gives the stresses. Our own scripts fit the elastic constants to them, and apply the published formulas."}, "structure": {"cell": {"a": 5.985}, "sites": [["Cd", "4a", 0, 0, 0], ["S", "4c", 0.25, 0.25, 0.25]], "relaxed_in": "revPBE", "starting_structure": "a measured one from the Crystallography Open Database"}, "values": {"longitudinal_sound_speed_of_a_polycrystal_in_km/s": 4.01, "shear_sound_speed_of_a_polycrystal_in_km/s": 1.98, "Debye_mean_of_the_sound_speeds_in_km/s": 2.19, "highest_sound_speed_in_any_direction_in_km/s": 4.29, "lowest_sound_speed_in_any_direction_in_km/s": 1.49, "acoustic_impedance_of_a_polycrystal_in_MRayl": 17.9, "Debye_temperature_from_the_elastic_constants_in_K": 218, "least_lattice_thermal_conductivity_at_300_K_by_Cahill's_model_in_W/(m_K)": 0.47, "lattice_thermal_conductivity_at_300_K_by_Slack's_formula_in_W/(m_K)": 3.4}, "notes_on_the_results": {"notes": ["Sound, from the elastic constants by the DFT code's revPBE: in a polycrystal 4.01 km/s lengthwise and 1.98 in shear, from a bulk modulus of 48.6 GPa, a shear modulus of 17.5 GPa and a density of 4.48 g/cm³. Its acoustic impedance is 17.9 MRayl.", "The three waves' speeds in km/s are 3.72, 2.38 and 2.38 along a. Over all directions they range from 1.49 to 4.29.", "Debye temperature: 218 K, from a mean speed of 2.19 km/s, which is over the single crystal's directions and weights the slowest waves most.", "Cahill's model gives 0.47 W/(m K) at 300 K for the conductivity that its lattice would have as a glass, which is roughly the least that it could have.", "Slack's formula gives 3.4 W/(m K) at 300 K, for 2 atoms in the primitive cell and a Grüneisen parameter of 2.05, which is only guessed from Poisson's ratio, 0.34. No scattering of phonons was calculated."]}, "run_times": {"this_calculation": ["revPBE relaxation in a fixed cell for the elastic constants, 2 runs (2 atoms, 7×7×7 k-mesh, 3 steps): 10 s each on 4 vCPUs (Intel Xeon)."]}}